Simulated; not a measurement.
{"formula": "BAs", "space_group": "F-43m", "property": "a dopant's or impurity's charge states, levels and formation energy", "of": {"defect": "P on As's site"}, "series": ["Guests on As's site in BAs (F-43m)", "P on As's site in different crystals"], "results": {"r²SCAN": {"method": {"name": "r²SCAN supercell at one k-point, searched from several starting structures in PBEsol, corrected for its size, and set against HSE06's band edges, with the energies of the states that are stable or nearly so from a larger supercell of 128 atoms at four k-points", "program": "VASP 6.6.1 for the supercells and the alignment of the band edges, and our DFT code for the host's permittivities, gap in HSE06 and competing phases, with our own scripts for the search, the relaxations and the size correction", "known_error": "As it's run here, against 16 measured levels of s and p elements on a site (12 in Si or Ge), this method was 0.09 eV off on average, or 7% of the gap (34% at worst), where guessing mid-gap is 31% off. That passed our mark. It gave no value for 2 more. The tests of the method as it's run here weren't blind: the calculation, and our rules for which values count, were refined after results on those cases had been seen, though nothing was fitted to them. Formation energies were checked only for 8 interstitial 3d metals in Si, and were 0.43 eV (16%) from measured ones on average, and mostly too low.", "formation_energies": "They are VASP's, all raised by 0.01 eV, which is our DFT code's difference from it on single points at a charge of 0, each with its own elements. That is because VASP's PAW files here are lighter."}, "values": {"host_band_gap_in_HSE06_eV": 1.83, "stable_charges": [0], "transition_levels": [], "formation_energy_with_fermi_level_at_valence_band_top_eV": {"0": 0.15}, "formation_energy_with_fermi_level_in_mid_gap_eV": 0.15, "growth_for_these_energies": {"favours_the_defect": "most", "chemical_potentials_from_elements_at_0_K_eV": {"P": -0.82, "As": 0.0}, "in_equilibrium_with": ["the phases into which the crystal would decompose, in its place", "solid B₆As from the Materials Project", "solid B₆P from the Materials Project"]}}, "bader_charges": {"method": "Bader's partition of r²SCAN's density in our DFT code, on VASP's structures and spins, in units of e. They are usually much smaller than formal charges.", "by_the_cell's_charge": {"0": {"guest": -0.55, "atom_that_it_replaces": -0.21, "nearest_neighbours": [{"element": "B", "count": 4, "mean_charge": 0.29, "in_the_perfect_crystal": 0.21}]}}}, "second_code": {"method": "Our DFT code repeated the stable states in r²SCAN as single points on VASP's structures and spins, with its own PAW files and its own energies of the elements. It then searched each for a lower electronic state, with the spin free and the atoms held. The structures, the band edges, any change in a larger supercell and any hydrogen-like estimate are taken from the first calculation, so those aren't checked.", "formation_energy_from_the_elements_in_mid_gap": {"VASP_eV": -0.69, "dft_eV": -0.67, "difference_as_percent": 2.2}, "search_by_charge": {"0": "It found no state more than 0.05 eV lower."}}}, "HSE06": {"method": {"name": "HSE06 supercell at one k-point, with the atoms relaxed from where r²SCAN left them after a search in PBEsol, and corrected for its size, with r²SCAN's changes of energy in a larger supercell of 128 atoms at four k-points", "program": "Our DFT code, after the semilocal runs in VASP 6.6.1, with our own scripts for the search, the relaxations and the size correction", "known_error": "As it's run here, against 18 measured levels of s and p elements on a site (13 in Si or Ge), this method was 0.08 eV off on average, or 9% of the gap (36% at worst), and mostly too high, where guessing mid-gap is 32% off. That passed our mark. The tests of the method as it's run here weren't blind: the calculation, and our rules for which values count, were refined after results on those cases had been seen, though nothing was fitted to them."}, "values": {"host_band_gap_eV": 1.83, "stable_charges": [0], "transition_levels": []}}, "DD-RSH-CAM": {"method": {"name": "DD-RSH-CAM supercell at one k-point, with the atoms relaxed from where r²SCAN left them after a search in PBEsol, and corrected for its size, with r²SCAN's changes of energy in a larger supercell of 128 atoms at four k-points", "program": "Our DFT code, after the semilocal runs in VASP 6.6.1, with our own scripts for the search, the relaxations and the size correction", "known_error": "As it's run here, against 16 measured levels of s and p elements on a site (13 in Si or Ge), this method was 0.10 eV off on average, or 10% of the gap (42% at worst), and mostly too high, where guessing mid-gap is 31% off. That passed our mark. It gave no value for 2 more. The tests of the method as it's run here weren't blind: the calculation, and our rules for which values count, were refined after results on those cases had been seen, though nothing was fitted to them."}, "values": {"host_band_gap_eV": 1.79, "stable_charges": [0], "transition_levels": []}}}, "agreement": "The functionals r²SCAN, HSE06 and DD-RSH-CAM agree that this defect stays neutral, with no donor or acceptor level. These results aren't independent: the hybrids start from r²SCAN's structures and spins, or from each other's, and try no other charge, and r²SCAN takes HSE06's band edges.", "formation_energy_from_the_elements_in_mid_gap": {"about": "The guest comes from its element at 0 K, and any atom that it replaces returns to its own, so no compound limits their chemical potentials. The Fermi level is in the middle of HSE06's gap, and each method has its own lowest charge there. The elements have r²SCAN's structures and magnetic orders in each method, but for weak moments and moves worth under 0.05 eV, and any change that r²SCAN found in a larger supercell is added in each. Unless it's noted otherwise, the r²SCAN and rev-vdW-DF2 values are VASP's, shifted by our DFT code's difference from it on single points in r²SCAN. The HSE06 value comes from the same code and supercells as its levels, with no dispersion forces. The rev-vdW-DF2 value comes from single points in VASP on r²SCAN's structures and spins, at each charge within 0.5 eV of the lowest in r²SCAN. HSE06's and rev-vdW-DF2's formation energies haven't been checked against measurements.", "r²SCAN": {"program": "VASP, shifted towards our DFT code", "charge": 0, "energy_eV": -0.67}, "HSE06": {"program": "our DFT code", "charge": 0, "energy_eV": -0.63, "by_charge_with_fermi_level_at_valence_band_top_eV": {"0": -0.63}}, "rev-vdW-DF2": {"program": "VASP, shifted towards our DFT code", "charge": 0, "energy_eV": -0.73}, "agreement": {"on_the_sign": "they agree", "spread_eV": 0.1, "spread_as_percent_of_the_mean_size": 15}}, "explaining_quantities": {"about": "These are for the first supercell, and the charges that came out stable, except those whose energy is only an estimate. Each functional relaxes from the last one's structure, and stops once it's predicted to gain under 8 meV more (16 in r²SCAN, after its first step), so distances may be a few hundredths of an Å off its own minimum, or still the last one's. One k-point can split bonds that should be equal, by as much as 6% for a soft centre in a narrow gap, and so a splitting of that size doesn't show a real distortion. A guest's move off its site may be false too. Orbitals are Kohn–Sham ones at the supercell's one k-point, which misses the band edges, and count from that functional's own valence-band top with no correction for the cell's charge, so they aren't transition levels. The nearest atoms needn't all be bonded.", "host_band_edges_on_r²SCAN's_structure_with_the_mean_potentials_aligned": {"r²SCAN": {"valence_band_top_eV": 0.0, "conduction_band_bottom_eV": 1.37}, "HSE06": {"valence_band_top_eV": -0.3, "conduction_band_bottom_eV": 1.52}}, "host_static_permittivity_in_r²SCAN_principal_values": [9.4, 9.4, 9.4], "r²SCAN": {"moments_and_shares": "within VASP's atomic spheres", "nearest_atoms_of_the_replaced_atom_Å": {"B": [2.07, 2.07, 2.08, 2.08]}, "by_charge": {"0": {"no_atom_moved_in_this_functional": true, "nearest_atoms_Å": {"B": [1.99, 1.99, 2.0, 2.0]}, "guest_off_its_site_Å": 0.0, "largest_move_of_a_host_atom_Å": 0.08, "the_cell's_moment_μB": 0, "highest_filled_orbital": {"eV": -0.32, "percent_on_the_guest": 1}, "lowest_empty_orbital": {"eV": 1.92, "percent_on_the_guest": 1}}}}, "HSE06": {"moments_and_shares": "Hirshfeld's and Voronoi's, in our DFT code", "nearest_atoms_of_the_replaced_atom_Å": {"B": [2.07, 2.07, 2.08, 2.08]}, "by_charge": {"0": {"no_atom_moved_in_this_functional": true, "nearest_atoms_Å": {"B": [1.99, 1.99, 2.0, 2.0]}, "guest_off_its_site_Å": 0.0, "largest_move_of_a_host_atom_Å": 0.08, "the_cell's_moment_μB": 0, "highest_filled_orbital": {"eV": -0.39, "percent_on_the_guest": 1}, "lowest_empty_orbital": {"eV": 2.41, "percent_on_the_guest": 3}}}}, "DD-RSH-CAM": {"moments_and_shares": "Hirshfeld's and Voronoi's, in our DFT code", "nearest_atoms_of_the_replaced_atom_Å": {"B": [2.07, 2.07, 2.08, 2.08]}, "by_charge": {"0": {"no_atom_moved_in_this_functional": true, "nearest_atoms_Å": {"B": [1.99, 1.99, 2.0, 2.0]}, "guest_off_its_site_Å": 0.0, "largest_move_of_a_host_atom_Å": 0.08, "the_cell's_moment_μB": 0, "highest_filled_orbital": {"eV": -0.38, "percent_on_the_guest": 1}, "lowest_empty_orbital": {"eV": 2.36, "percent_on_the_guest": 3}}}}}, "structure": {"host": {"relaxed_in": "r²SCAN", "relaxed_by": "our DFT code", "cell": {"a": 4.784}, "sites": [["B", "4a", 0, 0, 0], ["As", "4c", 0.25, 0.25, 0.25]], "starting_structure": "a measured one from the Crystallography Open Database"}, "defect_in_r²SCAN": {"supercell_vectors_Å": [[-7.177, 0.0, 7.177], [0.0, 7.177, 7.177], [-7.177, 7.177, 0.0]], "the_16_nearest_atoms_from_the_guest_by_charge_Å": {"0": [["B", -1.15, -1.16, -1.14], ["B", 1.16, 1.15, -1.14], ["B", -1.15, 1.15, 1.16], ["B", 1.15, -1.15, 1.16], ["As", -2.38, 0.0, -2.38], ["As", -2.38, -2.38, 0.01], ["As", 0.0, 2.38, -2.38], ["As", 0.0, -2.38, -2.38], ["As", 2.39, 0.0, -2.38], ["As", -2.38, 2.38, 0.0], ["As", 2.39, -2.38, 0.0], ["As", -2.38, 0.0, 2.39], ["As", 0.0, -2.38, 2.39], ["As", 2.38, 2.38, 0.01], ["As", 0.0, 2.38, 2.39], ["As", 2.38, 0.0, 2.39]]}}}, "notes": {"on all the methods": ["Charges from +2 to −2 were calculated, in a supercell of 54 atoms whose images lie 10.1 Å apart. There, at one mean-value k-point, away from Γ, VASP relaxed 19 defect structures with PBEsol, and then, with r²SCAN, the best at each charge that the defect held. A relaxation stops, often at its first step in the second functional, once it is predicted to gain under 4 meV more in the first or 8 meV in the second (16 after its first step), and that gain is counted. One that runs out of steps may have up to 50 meV left. The size correction (after Kumagai and Oba) uses a static permittivity of 9.4. Of the structures in PBEsol, 4 began from random distortions, at a charge of 0. Where PBEsol left other forms near the best there, the lowest few were relaxed in r²SCAN too. That stage found no clearly lower state that is counted.", "At a charge of 0, it has 4 B at 2.00 Å, where As had 4 B at 2.07 Å.", "An electron that might trap itself beside it wasn't sought.", "Only the nearest neighbours are listed, so longer bonds may be left out.", "Every value leaves out spin–orbit coupling, which in r²SCAN narrows the host's gap by 0.07 eV (5%).", "The host was relaxed with its symmetry kept. On a coarser k-mesh that both codes took, VASP's gap with the supercell's PAW files differs from our DFT code's in HSE06 by +0.004 eV (+0.2%), and in DD-RSH-CAM by +0.047 eV (+2.6%). The conduction-band bottom is set by our DFT code's gap, so depths below it from VASP's cells would change by as much against VASP's own.", "DD-RSH-CAM's share of exact exchange comes from the electronic permittivity in r²SCAN, and wasn't made self-consistent. Fitted to the screening in the random-phase approximation on r²SCAN's bands, its inverse range is 1.37 Å⁻¹.", "The search can still miss a lower structure. In 91 settled defects of a random sample, twelve further random starting structures at each charge that they held lowered the least energy at some Fermi level by over 0.1 eV in 11, in r²SCAN's first supercell. The median of those falls was 0.4 eV (17% of the gap), and the largest 1.9 eV. Counting unstable charges too, 27 of 424 states fell by over 0.1 eV. This record's values include no such further random structures.", "To scale any error here, 0.1 eV is 5.5% of this crystal's gap in HSE06. The tests and other runs of ours that the methods' notes cite mostly used earlier builds of the programs."], "on r²SCAN": ["Aligned by the mean electrostatic potential, HSE06's valence-band top lies 0.30 eV below r²SCAN's, and its conduction-band bottom 0.15 eV above r²SCAN's, whose gap is 1.37 eV with the supercell's settings. Unless it is said below, a deep level stays put while those edges move, so its depth changes by that edge's shift.", "With r²SCAN, VASP also relaxed the states that are stable or nearly so in a larger supercell, of 128 atoms whose images lie 13.5 Å apart, and corrected them likewise. That changed their energies by −0.02 eV at 0. In that cell they and the perfect crystal were last relaxed with four k-points in place of one, which by itself changed their energies by up to 0.01 eV. The results include those changes, while the structures are the first cell's. Any other charge takes the change of the nearest one that was repeated. Counting from the valence-band top, the first cell alone gave no level in the gap.", "The defect is neutral at every Fermi level, with no level in the gap.", "These energies put the crystal 23 meV per atom above its competing phases of other formulas, which is within the functional's error, so it is taken as level with them, which narrows the chemical potentials' range or fixes them.", "The chemical potentials rest on energies at 0 K in r²SCAN, by our DFT code, of the elements, the host and any competing phases, each relaxed within its symmetry and searched for lower magnetic states in small cells. Those phases were picked from lists of known and predicted crystals by earlier calculations and learned potentials' estimates, so one may have been missed. Unmeasured cells that seem to be only the host with a little of the guest weren't counted."], "on HSE06": ["Our DFT code then relaxed the perfect cell and one of the defect's structures in HSE06, on the same lattice. The perfect cell's atoms hardly moved. The valence-band top is the perfect cell's highest level, moved by HSE06's step from its k-point to the true top, and the gap of 1.8 eV is HSE06's by our DFT code.", "At each structure's end our DFT code searched for a lower electronic state, with the net spin free. The atoms were held in that search, so it can miss a state that is lower only once they have moved. For the states that count it found none more than 0.03 eV lower.", "With r²SCAN, VASP also relaxed the states that are stable or nearly so in a larger supercell, of 128 atoms whose images lie 13.5 Å apart, and corrected them likewise. That changed their energies by −0.02 eV at 0. In that cell they and the perfect crystal were last relaxed with four k-points in place of one, which by itself changed their energies by up to 0.01 eV. HSE06 wasn't run in that cell, and its energies at those charges are given the same changes. Any other charge takes the change of the nearest one that was repeated.", "The defect is neutral at every Fermi level, with no level found in the gap. No positive state was found to be stable in the gap. No negative state was found to be stable in the gap.", "Counting from the valence-band top, the study from r²SCAN's energies, in the same gap, has no level in the gap.", "The defect's own relaxation in HSE06 gained 0.00 eV at 0."], "on DD-RSH-CAM": ["Our DFT code then relaxed the perfect cell and one of the defect's structures in DD-RSH-CAM, on the same lattice. The perfect cell's atoms hardly moved. The valence-band top is the perfect cell's highest level, moved by DD-RSH-CAM's step from its k-point to the true top, and the gap of 1.8 eV is DD-RSH-CAM's by our DFT code. DD-RSH-CAM's share of exact exchange falls from 100% at short range to 11% at long range, which is the inverse of the crystal's electronic permittivity, and is half way between at 0.3 Å.", "At each structure's end our DFT code searched for a lower electronic state, with the net spin free. The atoms were held in that search, so it can miss a state that is lower only once they have moved. For the states that count it found none more than 0.03 eV lower.", "With r²SCAN, VASP also relaxed the states that are stable or nearly so in a larger supercell, of 128 atoms whose images lie 13.5 Å apart, and corrected them likewise. That changed their energies by −0.02 eV at 0. In that cell they and the perfect crystal were last relaxed with four k-points in place of one, which by itself changed their energies by up to 0.01 eV. DD-RSH-CAM wasn't run in that cell, and its energies at those charges are given the same changes. Any other charge takes the change of the nearest one that was repeated.", "The defect is neutral at every Fermi level, with no level found in the gap. No positive state was found to be stable in the gap. No negative state was found to be stable in the gap.", "Counting from the valence-band top, the study from r²SCAN's energies, in HSE06's gap of 1.8 eV, has no level in the gap.", "The defect's own relaxation in DD-RSH-CAM gained 0.00 eV at 0."]}, "run_times": ["HSE06 single point, with a search for lower states, in our DFT code (54 atoms): 76 s on 8 vCPUs (AMD EPYC).", "HSE06 relaxation, with a search for lower states, in our DFT code, 2 runs (54 atoms): 43 to 178 s each on 8 vCPUs (AMD EPYC, Intel Xeon).", "HSE06 band edges of the host in our DFT code (2 atoms): 4 s on 16 vCPUs (AMD EPYC).", "DD-RSH-CAM single point, with a search for lower states, in our DFT code (54 atoms): 85 s on 8 vCPUs (AMD EPYC).", "DD-RSH-CAM relaxation, with a search for lower states, in our DFT code, 2 runs (54 atoms): 68 to 296 s each on 8 vCPUs (AMD EPYC, Intel Xeon).", "DD-RSH-CAM band edges of the host in our DFT code (2 atoms): 4 s on 16 vCPUs (AMD EPYC).", "HSE06 single point of a reference in our DFT code, 2 runs (2 to 4 atoms): 9 to 28 s each on 8 vCPUs (AMD EPYC).", "r²SCAN single point, with a search for lower states, in our DFT code, 2 runs (54 atoms): 40 to 49 s each on 8 vCPUs (AMD EPYC, Intel Xeon).", "r²SCAN single point of a reference in our DFT code, 2 runs (2 to 4 atoms): 3 to 5 s each on 8 vCPUs (AMD EPYC)."]}